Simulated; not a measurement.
{"formula": "Sr2Rh4PtSn3", "space_group": "P-4m2", "property": "electric field gradients and quadrupole couplings", "method": {"name": "r²SCAN", "program": "dft", "known_error": "These runs use's own PAW data, which differ from the ground state's."}, "notes": ["The gradients are for atoms at rest. Vzz is the tensor's principal value of largest size. A coupling is the size of eQVzz/h, for the isotope's tabulated quadrupole moment Q (Stone, IAEA, INDC(NDS)-0833, 2021). A site's number counts its element's sites in the structure's order.", "Spin–orbit coupling is left out, which can move the gradients at and beside Pt and Sn. In our tests it moved some heavy elements' by next to nothing, and Bi's in Bi₂Se₃ by over half.", "We haven't compared a gradient at Pt with measurement, so the known error doesn't cover it."], "caution": "Some of these results are doubtful; see the notes after them.", "values": {"sites": {"Sr": {"Vzz_1e21_V_per_m2": -1.31, "asymmetry": 0.22, "isotope": "87Sr", "quadrupole_coupling_size_MHz": 9.69, "highest_NQR_line_MHz": 1.61}, "Rh1": {"Vzz_1e21_V_per_m2": 3.51, "asymmetry": 0.0}, "Rh2": {"Vzz_1e21_V_per_m2": 2.95, "asymmetry": 0.0}, "Rh3": {"Vzz_1e21_V_per_m2": 4.14, "asymmetry": 0.98}, "Pt": {"Vzz_1e21_V_per_m2": 1.99, "asymmetry": 0.0, "Vzz_axis": "along c"}, "Sn1": {"Vzz_1e21_V_per_m2": -9.01, "asymmetry": 0.0}, "Sn2": {"Vzz_1e21_V_per_m2": -8.8, "asymmetry": 0.02}}}, "structure": {"cell": {"a": 4.454, "c": 10.811}, "sites": [["Sr", "2g", 0, 0.5, 0.2526], ["Rh", "1a", 0, 0, 0], ["Rh", "1b", 0.5, 0.5, 0], ["Rh", "2g", 0, 0.5, 0.6297], ["Pt", "1c", 0.5, 0.5, 0.5], ["Sn", "1d", 0, 0, 0.5], ["Sn", "2g", 0, 0.5, 0.8726]], "relaxed_in": "r²SCAN", "starting_structure": "a calculated one from the Alexandria database"}, "ground_state": {"method": "r²SCAN", "program": "dft", "energy_above_hull_meV_per_atom": 66, "magnetic_order": "none"}, "notes_on_the_results": {"notes": ["By Löwdin's projections in the DFT code, Pt's d orbitals hold 9.00 electrons, and dxy + dx²−y² − (dxz + dyz)/2 − dz² is +0.02, with z along the axis of Vzz. These counts move charge from anions to cations, so they compare only between sites with like neighbours, and to about 0.03 electron. A positive imbalance makes Vzz more positive, but uneven p orbitals, which aren't counted, often outweigh it.", "The gradient at Pt is what is left of large parts that cancel.", "At Sr, Rh1, Rh2, Rh3, Sn1 and Sn2, a coarser mesh of k-points may change the gradient by up to a quarter, or by 0.04 × 10²¹ V/m² where it is small.", "Where the asymmetry is near 1, Vzz's sign and axis say little."]}, "run_times": {"this_property": ["r²SCAN single point with electric field gradients (10 atoms, 1,960 k-points): 3.8 min on 4 vCPUs (Intel Xeon).", "r²SCAN single point with electric field gradients on a coarser k-mesh as a check (10 atoms, 800 k-points): 1.7 min on 4 vCPUs (Intel Xeon).", "r²SCAN single point (10 atoms, 384 k-points): 39 s on 4 vCPUs (AMD EPYC).", "Together these used 24 vCPU-minutes."]}}